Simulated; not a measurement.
{"formula": "SrRhIrO6", "space_group": "P312", "property": "phonon spectrum", "method": {"name": "harmonic phonons by finite displacements in r²SCAN", "program": "The DFT code for the forces and phonopy 4.13 for the interpolation, with our own scripts for the force constants and sums", "known_error": "In our tests on crystals that r²SCAN makes magnetic metals, the highest optical frequency at Γ, without any longitudinal shift, was typically 4% from the measured one and at worst 19% (12 crystals), but it gave a stable ferromagnet (hcp Co) a large imaginary mode in two programs."}, "notes": ["The force constants are from frozen waves at 6 distinct wavevectors, on a superlattice that is at least 10 Å across. One further wave was calculated apart, and the interpolation doesn't use it.", "Its magnetic state has less symmetry than its space group, as has any distortion that comes with it, which can split modes, and where it makes two kinds of one named point, the softer is listed.", "The electrons are smeared by 0.15 eV, which weakens any anomaly that comes from the Fermi surface.", "The sums over the modes are given whether or not the crystal survives to each temperature, and leave out anharmonicity, thermal expansion, the electrons' part and the spins' part.", "The k-points can move a metal's low modes far: in our tests a denser mesh raised one by half in one metal, and made a large imaginary one real in another.", "The spectrum is that of this magnetic state, and weak moments that the real metal lacks could hide an instability.", "An instability that the Fermi surface causes between the calculated wavevectors could be missed, as could a weak one to a uniform strain.", "The Debye temperature is that of a Debye spectrum with the same mean frequency, and can lie far from the usual one, which rests on the sound waves.", "Wavevectors q are in the reciprocal axes of the conventional cell.", "The values leave out spin–orbit coupling.", "The remaining notes are on the crystal's structure and ground state.", "The magnetic orders were compared without spin–orbit coupling, which is strong on Rh and Ir, and can change which is lowest.", "r²SCAN can choose the wrong magnetic order, or give one to a crystal that really has none."], "caution": "Some of these results are doubtful; see the notes after them.", "values": {"has_imaginary_modes": false, "highest_frequency_cm-1": 666, "optical_frequencies_at_gamma_cm-1": [119, 124, 129, 187, 208, 239, 240, 271, 282, 309, 312, 322, 383, 462, 508, 518, 526, 539, 546, 569, 579, 599, 612, 666], "frequencies_at_zone_boundary_cm-1": {"L": [41, 67, 105, 108, 121, 123, 170, 200, 210, 228, 241, 271, 282, 307, 345, 428, 462, 504, 532, 546, 550, 566, 578, 580, 605, 624, 632], "M": [53, 66, 93, 111, 118, 133, 166, 200, 201, 219, 247, 272, 292, 303, 341, 430, 462, 490, 535, 541, 556, 562, 574, 587, 611, 628, 632], "A": [57, 58, 82, 106, 108, 147, 185, 192, 226, 247, 274, 284, 300, 316, 324, 388, 461, 513, 519, 535, 543, 548, 566, 584, 600, 634, 649]}, "dispersion_cm-1": {"(ζ, 0, 0)": {"ζ = 0": [0, 0, 0, 119, 124, 129, 187, 208, 239, 240, 271, 282, 309, 312, 322, 383, 462, 508, 518, 526, 539, 546, 569, 579, 599, 612, 666], "ζ = 1/4*": [30, 51, 96, 110, 117, 132, 165, 207, 230, 246, 267, 281, 298, 316, 329, 420, 467, 506, 516, 537, 545, 552, 574, 576, 596, 623, 658], "ζ = 1/2": [55, 81, 97, 108, 123, 137, 162, 206, 228, 237, 255, 274, 295, 323, 332, 448, 476, 506, 520, 527, 554, 565, 571, 585, 594, 638, 641]}, "(ζ, ζ, 0)": {"ζ = 0": [0, 0, 0, 119, 124, 129, 187, 208, 239, 240, 271, 282, 309, 312, 322, 383, 462, 508, 518, 526, 539, 546, 569, 579, 599, 612, 666], "ζ = 1/3*": [75, 83, 100, 109, 113, 136, 172, 186, 203, 251, 264, 271, 292, 304, 336, 436, 482, 493, 528, 533, 558, 564, 571, 586, 614, 628, 636], "ζ = 1/2": [55, 81, 97, 108, 123, 137, 162, 206, 228, 237, 255, 274, 295, 323, 332, 448, 476, 506, 520, 527, 554, 565, 571, 585, 594, 638, 641]}, "(0, 0, ζ)": {"ζ = 0": [0, 0, 0, 119, 124, 129, 187, 208, 239, 240, 271, 282, 309, 312, 322, 383, 462, 508, 518, 526, 539, 546, 569, 579, 599, 612, 666], "ζ = 1/4*": [37, 38, 58, 114, 118, 139, 189, 196, 232, 243, 273, 283, 304, 315, 323, 386, 461, 509, 518, 532, 541, 547, 568, 585, 600, 615, 662], "ζ = 1/2": [57, 58, 82, 106, 108, 147, 185, 192, 226, 247, 274, 284, 300, 316, 324, 388, 461, 513, 519, 535, 543, 548, 566, 584, 600, 634, 649]}}, "density_of_states": {"bin_width_cm-1": 40, "percent_of_modes": [1, 6, 10, 7, 4, 6, 9, 8, 4, 0, 3, 4, 5, 12, 10, 8, 3]}, "mean_frequency_cm-1": 351, "mean_frequency_by_element_cm-1": {"Sr": 121, "Rh": 250, "Ir": 187, "O": 433}, "debye_temperature_of_the_mean_frequency_K": 673, "widest_gap_cm-1": 38, "branch_groups": [{"branches": 15, "range_cm-1": [0, 345], "kinetic_energy_percent": {"O": 45, "Sr": 20, "Ir": 18, "Rh": 17}}, {"branches": 1, "range_cm-1": [383, 448], "kinetic_energy_percent": {"O": 93}}, {"branches": 11, "range_cm-1": [461, 666], "kinetic_energy_percent": {"O": 94}}], "zero_point_energy_meV_per_atom": 65.2, "vibrational_free_energy_meV_per_atom": {"50 K": 65, "100 K": 63, "200 K": 53, "298 K": 35, "600 K": -55, "1000 K": -230}, "vibrational_entropy_J_per_K_mol_atoms": {"50 K": 2.0, "100 K": 5.9, "200 K": 13.8, "298 K": 20.7, "600 K": 35.7, "1000 K": 47.9}, "isochoric_heat_capacity_J_per_K_mol_atoms": {"50 K": 3.5, "100 K": 8.1, "200 K": 15.1, "298 K": 19.1, "600 K": 23.2, "1000 K": 24.3}, "isochoric_specific_heat_at_298_K_J_per_g_K": 0.359, "mean_on_site_force_constant_N_per_m": {"Sr": 85, "Rh": 510, "Ir": 653, "O": 203}, "rms_displacement_along_one_axis_at_298_K_Å": null, "rms_displacement_along_one_axis_at_0_K_Å": null, "rms_displacement_by_axis_at_298_K_Å": null}, "structure": {"cell": {"a": 5.21, "c": 5.323}, "sites": [["Sr", "1a", 0, 0, 0], ["Rh", "1d", "1/3", "2/3", 0.5], ["Ir", "1f", "2/3", "1/3", 0.5], ["O", "6l", 0.3755, 0.0053, 0.6983]], "relaxed_in": "r²SCAN", "starting_structure": "a calculated one from the Alexandria database"}, "ground_state": {"method": "r²SCAN", "program": "dft", "energy_above_hull_meV_per_atom": 26, "magnetic_order": "antiferromagnetic"}, "notes_on_the_results": {"notes": ["No mode is imaginary at the wavevectors that were calculated. Between them the interpolation dips to 12i cm⁻¹ in a few modes, which is probably its own error. Calculated directly at q = (1/4, 0, 0), where it gave 10i, the lowest mode is 28 cm⁻¹. At its other dips, calculated directly, the lowest mode is 43 cm⁻¹ at q = (1/6, 1/6, 1/6).", "The zone's boundary is listed only where a wave doubles the cell. The softest mode there has 33% of its kinetic energy on Ir, 31% on Sr, 24% on O and 13% on Rh, and moves the atoms mostly perpendicular to c. O moves furthest.", "The displacements are unsettled and may be far off, and the sums at 50 to 200 K are less sure than the rest, since they rest on the longest waves, which the interpolation makes too soft.", "It's calculated as a metal, without LO–TO splitting, so if the real crystal has a gap, the top of each band of modes may be too low.", "The forces are those of its calculated antiferromagnetic order at 0 K.", "The dispersion's lines are in the reciprocal axes of the conventional cell, and run from Γ up to the wave that doubles the primitive cell. A point with * is interpolated, which is least sure for the lowest branches, and can make a real mode imaginary. The moments make some equivalent directions unlike. Each line is only one of those, and its indices don't say which. Here the interpolation may well make the lowest modes too soft.", "The remaining notes are on the crystal's structure and ground state.", "In its magnetic order, a distortion strains the crystal by up to 1.3% and shifts atoms by up to 0.02 Å, which is averaged out in the structure that is given.", "Without a U, the gap in r²SCAN of a compound with moments on an open d shell can be several times too narrow."]}, "run_times": {"this_property": ["r²SCAN single point, 159 runs (spin-polarised): from 37 s (18 atoms, 240 k-points) to 4.0 min (54 atoms, 80 k-points) on 16 vCPUs, summing to 3.5 h.", "phonopy, phonon spectrum and thermal properties from given force constants (9 atoms): 2 s on 4 vCPUs (AMD EPYC).", "phonopy, phonon density of states from given force constants (9 atoms): 2 s on 4 vCPUs (AMD EPYC).", "phonopy, phonon dispersion from given force constants (9 atoms): 2 s on 4 vCPUs (AMD EPYC).", "Together these used 56 vCPU-hours."]}}